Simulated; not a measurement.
{"formula": "ZnSiP2", "space_group": "I-42d", "property": "the electronic and static permittivities, Born charges and optical vibrations at Γ", "method": {"name": "the dielectric response, starting from the crystal as relaxed in BLYP", "program": "our DFT code", "run_in": "BLYP", "as_run": ["Our DFT code calculated the response to a field and the vibrations at Γ by perturbation theory in BLYP, for the relaxed crystal. The k-mesh may be coarse for the vibrations. It wasn't refined further, since a small error in their forces would change the static permittivity by under 4%."], "by_quantity": ["birefringence: BLYP, of the electrons alone, at long wavelengths; in size", "refractive index: BLYP, of the electrons alone, at long wavelengths"], "in_general": "Perturbation theory gives the electronic permittivity and, except in most magnets, the Born charges. Where it can't take the ground state's functional, another stands in. Harmonic vibrations give the ions' part. Against measurements, r²SCAN's electronic permittivity was typically 5% off (HSE06's 2%), at worst 31% high or 66% low, and the top frequency 3%. Across 120 crystals, r²SCAN's static permittivity was typically 4% off below 20, and 21% above. Our DFT code gives the electrons' response and force constants. A repeat uses VASP. Our own scripts take slopes where runs give only forces or Berry phases, impose symmetry and sum rules, find the modes, and apply Gonze and Lee's formulas."}, "notes": ["Our DFT code calculated the response to a field and the vibrations at Γ by perturbation theory in BLYP, for the relaxed crystal. The k-mesh may be coarse for the vibrations. It wasn't refined further, since a small error in their forces would change the static permittivity by under 4%."], "values": {"electronic_permittivity": 10.49, "static_permittivity": 12.7, "refractive_index": 3.238, "birefringence": 0.022, "lowest_optical_vibration_at_Γ_in_cm⁻¹": 107, "highest_vibration_at_Γ_without_the_longitudinal_shift_in_cm⁻¹": 443, "highest_vibration_at_Γ_with_the_longitudinal_shift_in_cm⁻¹": 467}, "structure": {"cell": {"a": 5.503, "c": 10.705}, "sites": [["Zn", "4a", 0, 0, 0], ["Si", "4b", 0, 0, 0.5], ["P", "8d", 0.2692, 0.25, 0.125]], "relaxed_in": "BLYP", "starting_structure": "a calculated one from the Open Quantum Materials Database"}, "notes_on_the_results": {"notes": ["Electronic permittivity ε∞, with the ions held: 10.44 in the plane of a and b and 10.58 along c, with a mean of 10.49. Well below the gap and above the vibrations, the mean gives a refractive index of 3.238, and the birefringence is 0.022, with the higher index for a field along c.", "Born charges in e, as means over directions: Zn +1.86 (principal values +1.64, +1.96 and +1.96), Si +2.12, P −1.99.", "Static permittivity, with the ions free and the cell held: 12.7 in the plane of a and b and 12.6 along c, with a mean of 12.7. Of the 2.21 that the ions add to the mean, 0.75 comes from the vibration at 443 cm⁻¹ (kinetic energy 59% Si and 41% P), 0.41 from that at 176 cm⁻¹ (42% Zn, 30% P and 28% Si) and 0.32 from that at 439 cm⁻¹ (53% P and 47% Si). The polar vibrations' mean frequency, weighted by what each adds and taken over inverse squares, is 286 cm⁻¹. That leaves out those under 176 cm⁻¹, which together add only 0.06.", "Optical vibrations at Γ, without the longitudinal shift, in cm⁻¹: 107* (×2), 127, 141*, 176* (×2), 245* (×2), 295* (×2), 301, 307, 316, 322*, 349, 410* (×2), 418, 439*, 443* (×2). Those marked * are infrared-active. The lowest one's kinetic energy is 79% Zn and 17% P, and the highest one's 59% Si and 41% P. With the field that a long polar wave brings, the highest frequency in any direction is 467 cm⁻¹."]}, "run_times": {"this_calculation": ["Our DFT code, BLYP DFPT Γ-point phonons, permittivity and Born charges with their ground state (8 atoms, 5×5×5 k-mesh, 6×6×6 k-mesh for the field's response in a reduced basis): 77 s on 4 vCPUs (AMD EPYC)."]}}